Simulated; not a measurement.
{"formula": "C8H4F3NO3", "space_group": "Pnma", "property": "relaxed structure and formation energy", "method": {"name": "r²SCAN+rVV10", "program": "dft", "known_error": "On molecular and organic crystals with hydrogen in our tests, none with a Hubbard U, it put 14 formation energies 0.1 eV per atom below their measured enthalpies, and made volumes 5% too small, on average. Its competing phases and elements may have used any of our builds. Put on one zero, their energies agreed within 0.13 meV per atom in nine of ten, but about one magnetic run in fifty ended in another state."}, "notes": ["The hull is built from a list of measured and predicted phases of these elements, in the same method. Most of those were relaxed by a learned potential and then loosely by DFT, which in a few left the potential's cell as it was.", "The formation energy leaves out zero-point energy, which matters with so much hydrogen.", "The cohesive energy is relative to free atoms, and not to free molecules.", "An organic compound can lie far above the hull and still keep, since its bonds change only over high barriers.", "The groups are judged by their atoms' distances, and leave out bonds to metals.", "A label such as C1 counts that element's sites, in the structure's order.", "The formation energy is relative to graphite, H₂ molecules, O₂ molecules, N₂ molecules and F₂ molecules.", "Our list of phases has no other structure of this formula, so none was compared.", "In a crystal of molecules, the gap in r²SCAN+rVV10 was typically 35 to 45% narrower than by G₀W₀ in our tests."], "values": {"formation_energy_eV_per_atom": -0.486, "energy_above_hull_meV_per_atom": 431, "cohesive_energy_eV_per_atom": 5.07, "band_gap_eV": 3.03, "gap_is_direct": true, "least_direct_gap_eV": 3.03, "density_g_per_cm3": 1.85, "volume_Å3_per_atom": 10.36, "magnetic_order": "none", "covalent_groups_of_non_metals_per_formula_unit": {"C8H4F3NO3": 1}, "dimensions_of_bonding": 0, "is_polar": false, "nearest_neighbours_Å": {"C–H": 1.08, "C–O": 1.21, "O–N": 1.22, "C–F": 1.32, "C–C": 1.38}, "neighbours": {"C1, C2, C3 and C8": "1 H at 1.08 Å and 2 C at 1.38 to 1.40 Å (C–C–C 118 to 120°)", "C4": "2 C at 1.38 and 1.39 Å and 1 N at 1.47 Å", "C5": "1 O at 1.21 Å and 2 C at 1.47 and 1.56 Å", "C6": "3 C (2 at 1.40 and 1 at 1.47 Å)", "C7": "3 F (1 at 1.32 and 2 at 1.35 Å) and 1 C at 1.56 Å", "H1, H2, H3 and H4": "1 C at 1.08 Å", "O1 and O3": "1 N at 1.22 to 1.23 Å", "O2": "1 C at 1.21 Å", "N": "2 O at 1.22 and 1.23 Å (124° apart) and 1 C at 1.47 Å", "F1 and F2": "1 C at 1.32 to 1.35 Å"}, "lowest_mixture_of_other_formulas": [{"formula": "NH4(HF)3F", "space_group": "R3c", "share_of_atoms": 0.361, "formation_energy_eV_per_atom": -1.365, "structure_is_from": "the Materials Project"}, {"formula": "C", "share_of_atoms": 0.333}, {"formula": "CO2", "space_group": "Pa-3", "share_of_atoms": 0.237, "formation_energy_eV_per_atom": -1.384, "structure_is_from": "the Materials Project"}, {"formula": "CF4", "space_group": "C2/c", "share_of_atoms": 0.047, "formation_energy_eV_per_atom": -2.036, "structure_is_from": "the Materials Project"}, {"formula": "N2", "space_group": "P4_2/mnm", "share_of_atoms": 0.023, "formation_energy_eV_per_atom": -0.047, "structure_is_from": "the Materials Project"}], "energy_above_that_mixture_meV_per_atom": 431}, "structure": {"cell": {"a": 11.693, "b": 6.349, "c": 10.602}, "sites": [["C", "4c", 0.0139, 0.25, 0.0971], ["C", "4c", 0.0435, 0.25, 0.9704], ["C", "4c", 0.3126, 0.25, 0.4579], ["C", "4c", 0.345, 0.25, 0.5832], ["C", "4c", 0.3626, 0.25, 0.2335], ["C", "4c", 0.3986, 0.25, 0.3665], ["C", "4c", 0.4564, 0.25, 0.1295], ["C", "4c", 0.459, 0.25, 0.6214], ["H", "4c", 0.0812, 0.25, 0.1668], ["H", "4c", 0.1327, 0.25, 0.9425], ["H", "4c", 0.2234, 0.25, 0.431], ["H", "4c", 0.4802, 0.25, 0.7207], ["O", "4c", 0.1554, 0.25, 0.6456], ["O", "4c", 0.2637, 0.25, 0.1996], ["O", "4c", 0.2857, 0.25, 0.7907], ["N", "4c", 0.2556, 0.25, 0.6802], ["F", "4c", 0.4089, 0.25, 0.0163], ["F", "8d", 0.0241, 0.0794, 0.3605]], "relaxed_in": "r²SCAN+rVV10", "before_relaxation": {"source": "a measured one from the Crystallography Open Database", "space_group": "Pnma", "cell": {"a": 11.838, "b": 6.728, "c": 10.692}, "sites": [["C", "4c", 0.0144, 0.25, 0.0953], ["C", "4c", 0.043, 0.25, 0.9695], ["C", "4c", 0.3159, 0.25, 0.459], ["C", "4c", 0.3475, 0.25, 0.5824], ["C", "4c", 0.3648, 0.25, 0.2355], ["C", "4c", 0.4008, 0.25, 0.3682], ["C", "4c", 0.4553, 0.25, 0.1316], ["C", "4c", 0.4597, 0.25, 0.6212], ["H", "4c", 0.07, 0.25, 0.154], ["H", "4c", 0.1218, 0.25, 0.94], ["H", "4c", 0.239, 0.25, 0.436], ["H", "4c", 0.476, 0.25, 0.708], ["O", "4c", 0.1602, 0.25, 0.6445], ["O", "4c", 0.2672, 0.25, 0.2035], ["O", "4c", 0.2866, 0.25, 0.7873], ["N", "4c", 0.2581, 0.25, 0.6786], ["F", "4c", 0.4075, 0.25, 0.0204], ["F", "8d", 0.0218, 0.0905, 0.36]]}}, "measured": ["Measured at an unlisted temperature: a = 11.838 Å, b = 6.728 Å and c = 10.692 Å (Chopra et al., Crystal Growth & Design, 2007; COD 4503929). The relaxed volume is 7.6% smaller. In the measured cell, the relaxed fractional coordinates put every atom but H within 0.08 Å of its measured place, and every H within 0.20 Å. A measured place of H is often rough, above all where it was found with X-rays, which hardly see H and put it too near the atom that it is bonded to."], "notes_on_the_results": {"notes": ["DFT reaches this structure both by itself and after a learned potential has taken the relaxation's first steps. No distortion of lower symmetry was looked for, except any that an order of spins or orbitals brings, so the crystal may be unstable against one.", "Its volume ends 8% smaller than in the measured structure from which it began. The calculation leaves out thermal and zero-point expansion.", "The strongest bonds, judged by their lengths, form separate C₈H₄O₃NF₃ groups, and the shortest contact between those is H–O at 2.16 Å. Between atoms other than H it is F–F at 2.78 Å.", "No moments survive from a start with parallel spins.", "The band gap is direct, at Γ."]}, "run_times": {"relaxation_and_ground_state": ["The learned potential PET-MAD, first guess at the structure, which DFT may not use (76 atoms): 50 s on 4 vCPUs (AMD EPYC).", "r²SCAN+rVV10 single point, 2 runs (76 atoms, 12 k-points, spin-polarised): 18 to 21 s each on 16 vCPUs (Intel Xeon).", "r²SCAN+rVV10 relaxation, 5 runs (76 atoms): from 18 s (12 k-points, 6 steps) to 46 s (12 k-points, 12 steps) on 16 vCPUs (Intel Xeon), summing to 2.5 min.", "r²SCAN+rVV10 single point with band energies, 2 runs (76 atoms, 12 k-points): 18 s (bands at 4 k-points) and 44 s (bands at 47 k-points) on 16 vCPUs (Intel Xeon).", "Together these used 69 vCPU-minutes."]}}